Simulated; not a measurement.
{"material": "amorphous Zr₆₅Ni₃₅", "nominal_atomic_percent": {"Ni": 35.0, "Zr": 65.0}, "how_its_cells_were_made": "The learned potential PET-MAD-S 1.6 cooled 6 melts of about 100 atoms (starting temperature 1900 to 2100 K) at 15 to 16 K/ps, with its pressure corrected to DFT's, to 45% of their starting temperature, and then to 300 K in a few ps. VASP, in r²SCAN at one k-point, without spin, then relaxed each glass's atoms and volume at 0 K. So fast a quench leaves more disorder than a real glass has, and the composition may really crystallise or unmix.", "cell": "Number 1 of 6. One cell's values scatter about the glass's.", "atoms_in_the_cell": {"Ni": 35, "Zr": 65}, "structure": {"method": "A learned potential's quench, relaxed in r²SCAN by VASP.", "cubic_cell_side_angstrom": 12.287, "positions_angstrom": {"Ni": [[0.53, 7.86, 2.65], [2.41, 1.44, 9.22], [5.21, 0.45, 4.47], [8.32, 3.39, 6.43], [4.65, 6.11, 8.31], [8.08, 1.3, 3.4], [4.7, 2.06, 8.6], [1.52, 3.16, 5.81], [8.29, 3.02, 1.55], [8.14, 7.57, 0.7], [10.59, 2.59, 0.04], [2.02, 5.48, 11.97], [1.23, 7.89, 7.73], [5.49, 3.66, 12.08], [0.86, 3.13, 3.35], [1.24, 5.49, 6.75], [7.62, 11.91, 10.66], [5.65, 0.32, 7.09], [0.21, 1.88, 10.63], [11.38, 8.91, 9.52], [8.36, 9.97, 1.3], [10.35, 3.41, 9.71], [6.78, 7.01, 9.16], [10.6, 11.9, 6.03], [10.48, 8.51, 4.23], [2.57, 7.92, 11.29], [5.86, 8.9, 4.19], [9.91, 1.93, 4.93], [6.26, 11.15, 0.55], [11.96, 11.16, 10.48], [5.0, 4.08, 3.92], [7.22, 5.71, 11.25], [2.8, 11.8, 4.42], [3.61, 1.89, 0.85], [10.61, 6.22, 3.54]], "Zr": [[0.37, 7.41, 5.21], [3.11, 3.36, 10.72], [7.98, 0.33, 5.82], [11.49, 9.56, 7.05], [0.38, 0.11, 8.35], [5.54, 1.06, 11.43], [6.84, 11.13, 3.21], [4.17, 11.73, 9.08], [4.13, 11.79, 1.87], [1.01, 2.58, 0.83], [11.45, 4.26, 5.17], [3.59, 4.34, 1.56], [3.49, 4.08, 7.15], [5.96, 2.15, 2.28], [2.77, 7.16, 1.55], [5.88, 4.2, 9.43], [5.63, 8.62, 1.57], [3.03, 9.23, 3.71], [4.17, 9.94, 11.54], [6.37, 5.22, 6.37], [8.24, 4.09, 3.95], [3.14, 2.14, 3.77], [6.64, 5.42, 1.45], [9.9, 11.51, 3.42], [2.09, 0.17, 11.48], [1.29, 0.13, 2.39], [10.54, 8.54, 1.66], [8.99, 8.23, 8.52], [8.09, 7.53, 3.32], [4.45, 8.59, 8.84], [3.42, 7.37, 6.3], [9.46, 6.56, 5.93], [12.03, 4.58, 11.14], [11.51, 6.25, 8.39], [0.18, 1.06, 5.18], [9.63, 11.38, 8.33], [10.06, 0.91, 10.45], [1.65, 9.71, 9.6], [4.75, 6.51, 11.33], [5.85, 2.51, 5.81], [7.39, 1.6, 8.69], [10.66, 2.25, 2.57], [0.05, 7.59, 11.55], [8.71, 4.89, 8.5], [8.42, 0.38, 0.85], [2.27, 5.25, 4.23], [6.52, 7.93, 6.61], [1.35, 9.83, 0.87], [1.94, 10.27, 6.48], [6.9, 10.59, 8.44], [8.17, 3.33, 11.36], [10.31, 2.11, 7.47], [9.75, 9.97, 11.25], [0.1, 10.27, 4.09], [8.7, 9.66, 5.62], [11.46, 12.05, 0.6], [5.09, 6.54, 3.82], [9.57, 6.7, 10.98], [4.91, 10.49, 5.95], [0.26, 5.39, 1.93], [9.68, 5.2, 1.27], [6.99, 8.93, 11.08], [3.08, 0.96, 6.6], [2.22, 6.15, 9.32], [0.73, 3.32, 8.39]]}}, "density": {"method": "The volume that VASP's r²SCAN gave after the learned potential's quench.", "known_error": "Against 31 measured amorphous metals it was 3% high on average, and its root-mean-square error in a change was 9%.", "g_per_cm3": 7.15}, "resistivity": {"method": "Calculated by the Kubo–Greenwood formula, in r²SCAN without spin, by our plane-wave PAW DFT code, at 500 eV on a shifted 3×3×3 mesh. The formula's delta function is broadened to a half-width of 0.1 eV at 1/e of its height. The conductivity is averaged over the axes. The structure is VASP's relaxed one, with no thermal motion, so the temperature enters only by the Fermi function. Spin–orbit coupling, localisation beyond the cell, and a real sample's impurities, voids and surfaces are left out.", "known_error": "It narrowly missed our bar on 93 measured amorphous metals with under 40% of Mn, Fe and Co. It was about 10% low on average, and the root-mean-square error of the logarithm was 26% (32% among films), against 53% for one constant. By a split made afterwards, the 71 that are based on transition metals give 21% against 28%, with 83% of clearly different pairs in the right order, where our bar is 85%. All ten that measure over 300 µΩ cm came out at 0.4 to 0.7 of that. Only one of the 93 held nitrogen, and none was a boride or phosphide of an early transition metal.", "at_300_k_microohm_cm": 161.0, "at_other_broadenings_microohm_cm": {"0.05 eV": 156.0, "0.2 eV": 157.0, "0.4 eV": 151.0}, "notes_on_the_results": {"cautions": ["Among the checked alloys that were calculated at 100 to 200 µΩ cm, one constant did as well as this method (22%), so a small difference from another such alloy may not be real."]}}, "density_of_states": {"method": "Our sums over the same levels, in r²SCAN without spin, by our plane-wave PAW DFT code, each broadened by exp(−x²/s²) with s = 0.15 eV, and counting both spins.", "known_error": "It wasn't checked against measurements. A measured Sommerfeld coefficient is larger than the bare one, by the electrons' coupling to vibrations and spins.", "at_the_fermi_level_per_ev_and_atom": 0.96}, "run_times": ["r²SCAN ground state and Kubo–Greenwood sums in our DFT code (100 atoms): 337 s on 16 vCPUs (AMD EPYC)."]}